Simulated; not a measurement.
{"material": "amorphous Ge₀.₆Ti₀.₄O₂ on GaN", "family": "amorphous insulators on GaN and silicon carbide", "design": {"channel": "GaN", "host": "Ge", "guest": "Ti", "share": 0.4, "nitrogen": 0}, "what": "one cell of amorphous Ge₀.₆Ti₀.₄O₂", "formula": "Ti15Ge22O74", "method": "Quenched from the melt with the learned potential PET-MAD, which also gave the vibrations, and relaxed with its cell in r²SCAN (our DFT code). The gap with vibrations is from one snapshot, so its difference from the gap at rest is noisy. A gap is at Γ. It passes over one filled level for every 20 anions, and up to as many empty ones that are spread over fewer than ten atoms. The optical permittivity is from r²SCAN in VASP.", "check_against_measurements": {"summary": "Barriers for holes were compared with 18 photoemission values from three groups, mostly of simple oxides on GaN. A change of insulator within one group's values was 0.63 eV off, against 1.03 eV for predicting no change, but among the metal oxides alone it was hardly better than predicting no change. Barriers for electrons failed the same check (1.6 eV off, no better than no change), and oxynitrides, the interface's own dipole and the other properties are unchecked.", "properties": {"barrier for holes": {"bar": "missed, with an error in a change of 0.63 eV, where 0.5 was allowed and predicting no change gives 1.03", "least_change_taken_as_resolved": "0.65 eV"}}, "failed": {"barrier for electrons": "an error in a change of 1.63 eV, against a bar of 0.50 and 1.60 for predicting no change"}}, "known_limit": "Against 12 measured cases on GaN and SiC, ten of this method's conduction edges were within about 0.8 eV, as often high as low. MgO's was about 3 eV too low, and that of an oxide of Al and Ti 1.5 eV too high. So a change in the barrier for electrons between insulators was no better than predicting none.", "caveats": ["By our own rule, a cell is partly crystallised if its cations' strongest Bragg peak is over half a perfect crystal's. Glassy ones have 0.15 to 0.4 of it, and some lie between.", "The hybrid's gaps of these glasses can miss those of real films by about 2 eV either way. Silica's is 9.9 eV against a measured 8.9 (Afanas'ev and Stesmans, 2000), and MgO's barriers on GaN are 2.3 eV for holes and 0.1 for electrons, against a measured 1.2 and 2.8 (Supardan and colleagues, 2019)."], "quench_ps": 14.1, "partly_crystallised": false, "density_g_cm3": 3.132, "optical_permittivity_zz": 2.898, "gap_ev": {"r2scan": 4.16, "hse06": 5.281, "dielectric_dependent_pbe0": 7.018, "dielectric_dependent_pbe0_with_vibrations": 6.689}, "cations": {"Ge": {"anions_around": 4.045, "median_bond_angstrom": 1.749}, "Ti": {"anions_around": 4.6, "median_bond_angstrom": 1.833}}, "largest_force_left_ev_angstrom": 0.05, "structure_from_learned_potential": {"lattice_angstrom": [[12.302, 0.0, 0.0], [0.0, 12.302, 0.0], [0.0, 0.0, 12.302]], "sites_fractional": [["O", 0.8285, 0.7857, 0.4405], ["O", 0.7281, 0.4423, 0.5013], ["O", 0.8006, 0.7972, 0.2199], ["O", 0.3503, 0.4957, 0.7641], ["Ge", 0.9113, 0.8842, 0.6733], ["Ge", 0.5739, 0.0193, 0.7806], ["Ge", 0.0439, 0.0762, 0.6692], ["Ti", 0.8224, 0.9198, 0.1473], ["O", 0.2608, 0.4921, 0.3352], ["O", 0.3876, 0.9404, 0.459], ["O", 0.7741, 0.8713, 0.6445], ["Ti", 0.3793, 0.7112, 0.2331], ["O", 0.4555, 0.0256, 0.101], ["O", 0.1142, 0.5226, 0.1115], ["O", 0.0333, 0.142, 0.3986], ["Ti", 0.437, 0.8086, 0.4936], ["Ge", 0.4322, 0.0539, 0.3857], ["O", 0.2123, 0.5873, 0.9215], ["O", 0.2311, 0.7487, 0.2618], ["Ge", 0.4907, 0.1202, 0.0008], ["O", 0.6198, 0.1736, 0.0008], ["Ge", 0.9776, 0.5188, 0.0718], ["O", 0.3242, 0.9064, 0.8219], ["Ge", 0.9628, 0.7635, 0.0174], ["O", 0.2036, 0.1331, 0.073], ["O", 0.2051, 0.702, 0.7385], ["Ge", 0.5173, 0.4676, 0.2488], ["O", 0.9984, 0.7215, 0.8852], ["O", 0.4569, 0.3794, 0.3453], ["O", 0.9253, 0.533, 0.5674], ["O", 0.6552, 0.4539, 0.2682], ["O", 0.33, 0.0837, 0.2937], ["O", 0.2571, 0.3694, 0.9998], ["Ge", 0.3164, 0.3591, 0.3341], ["O", 0.1381, 0.9983, 0.7401], ["O", 0.0602, 0.2497, 0.9286], ["O", 0.7887, 0.2387, 0.1315], ["O", 0.8453, 0.5779, 0.3365], ["O", 0.33, 0.6417, 0.1083], ["Ti", 0.7192, 0.786, 0.5356], ["Ti", 0.7653, 0.1743, 0.0057], ["Ti", 0.1118, 0.2426, 0.4725], ["O", 0.9785, 0.8769, 0.1032], ["O", 0.3469, 0.0749, 0.652], ["O", 0.9141, 0.6459, 0.0852], ["O", 0.9172, 0.9255, 0.8102], ["O", 0.8026, 0.514, 0.7581], ["O", 0.2566, 0.1625, 0.8484], ["Ti", 0.8824, 0.7221, 0.3177], ["O", 0.4771, 0.4231, 0.1166], ["Ti", 0.0678, 0.4774, 0.579], ["Ge", 0.2005, 0.6227, 0.0579], ["O", 0.1842, 0.3966, 0.6423], ["O", 0.9148, 0.4286, 0.1569], ["O", 0.1166, 0.7402, 0.0689], ["O", 0.8298, 0.2541, 0.9012], ["O", 0.2502, 0.9077, 0.1312], ["Ti", 0.7709, 0.4526, 0.3602], ["Ge", 0.0649, 0.6984, 0.7625], ["O", 0.4117, 0.3014, 0.6546], ["Ti", 0.2462, 0.0392, 0.1781], ["Ge", 0.8944, 0.2978, 0.2052], ["Ge", 0.5424, 0.9487, 0.1895], ["O", 0.2961, 0.3023, 0.2065], ["O", 0.846, 0.3263, 0.3343], ["O", 0.9683, 0.9849, 0.5907], ["Ti", 0.2019, 0.2314, 0.965], ["O", 0.3593, 0.4991, 0.5384], ["O", 0.8794, 0.016, 0.2485], ["O", 0.1094, 0.9964, 0.2449], ["Ti", 0.788, 0.5284, 0.6067], ["Ge", 0.9318, 0.4846, 0.8041], ["O", 0.5435, 0.8838, 0.7494], ["O", 0.4641, 0.1614, 0.4737], ["Ge", 0.2971, 0.6174, 0.8136], ["O", 0.3992, 0.2256, 0.0131], ["O", 0.4115, 0.699, 0.8387], ["O", 0.9931, 0.7679, 0.6621], ["Ge", 0.9556, 0.2493, 0.8349], ["Ge", 0.4462, 0.1686, 0.6142], ["O", 0.7136, 0.6534, 0.5923], ["Ge", 0.3645, 0.3432, 0.0884], ["Ge", 0.3239, 0.4144, 0.6496], ["Ge", 0.0001, 0.0857, 0.2728], ["O", 0.5501, 0.0204, 0.3128], ["O", 0.3663, 0.7035, 0.4106], ["O", 0.5823, 0.8133, 0.484], ["O", 0.6715, 0.9506, 0.1332], ["Ge", 0.4161, 0.8188, 0.7619], ["O", 0.4715, 0.0645, 0.8708], ["O", 0.0026, 0.2063, 0.1935], ["Ti", 0.2795, 0.5816, 0.4489], ["O", 0.9651, 0.359, 0.7443], ["O", 0.4696, 0.8276, 0.2121], ["O", 0.8373, 0.0397, 0.0085], ["O", 0.3912, 0.7772, 0.6284], ["Ge", 0.8126, 0.9442, 0.9019], ["O", 0.4779, 0.6018, 0.2619], ["O", 0.0403, 0.5574, 0.7404], ["O", 0.9469, 0.1355, 0.7536], ["O", 0.7014, 0.0141, 0.8437], ["Ti", 0.2756, 0.0379, 0.7741], ["O", 0.1171, 0.1757, 0.6025], ["O", 0.0189, 0.7683, 0.2924], ["Ti", 0.1249, 0.8299, 0.2007], ["O", 0.8191, 0.8287, 0.9873], ["O", 0.2504, 0.2758, 0.4265], ["O", 0.9543, 0.4696, 0.941], ["O", 0.5676, 0.1157, 0.675], ["O", 0.0423, 0.3705, 0.4789], ["O", 0.1476, 0.5832, 0.5163]]}, "structure_after_r2scan": {"lattice_angstrom": [[11.889, 0.065, -0.019], [0.065, 12.351, 0.002], [-0.019, 0.002, 12.639]], "sites_fractional": [["O", 0.8246, 0.7934, 0.4421], ["O", 0.7316, 0.4439, 0.4954], ["O", 0.8, 0.7992, 0.2205], ["O", 0.3647, 0.4911, 0.7606], ["Ge", 0.9121, 0.8843, 0.6795], ["Ge", 0.5759, 0.0214, 0.7853], ["Ge", 0.0398, 0.0799, 0.6686], ["Ti", 0.8246, 0.9197, 0.1472], ["O", 0.2548, 0.4874, 0.3433], ["O", 0.3685, 0.9442, 0.4435], ["O", 0.7714, 0.8656, 0.6511], ["Ti", 0.381, 0.7057, 0.2342], ["O", 0.4476, 0.0169, 0.1017], ["O", 0.1216, 0.523, 0.0974], ["O", 0.0194, 0.1432, 0.3991], ["Ti", 0.4254, 0.8182, 0.4928], ["Ge", 0.4292, 0.056, 0.3816], ["O", 0.2301, 0.5874, 0.9199], ["O", 0.2311, 0.7369, 0.2591], ["Ge", 0.4862, 0.1125, 0.0057], ["O", 0.6172, 0.168, 0.0132], ["Ge", 0.9792, 0.5201, 0.0619], ["O", 0.3225, 0.9036, 0.827], ["Ge", 0.9689, 0.7638, 0.0163], ["O", 0.1964, 0.1196, 0.0663], ["O", 0.2131, 0.695, 0.7379], ["Ge", 0.5137, 0.4571, 0.2489], ["O", 0.0067, 0.7201, 0.8874], ["O", 0.4528, 0.362, 0.3361], ["O", 0.9241, 0.5451, 0.5699], ["O", 0.6572, 0.4501, 0.2665], ["O", 0.3321, 0.0997, 0.2872], ["O", 0.2509, 0.3625, 0.9947], ["Ge", 0.3057, 0.3534, 0.3298], ["O", 0.1371, 0.0022, 0.739], ["O", 0.0505, 0.2454, 0.9287], ["O", 0.7938, 0.2415, 0.1299], ["O", 0.8471, 0.5839, 0.3369], ["O", 0.3425, 0.6424, 0.1063], ["Ti", 0.7141, 0.7924, 0.5372], ["Ti", 0.7669, 0.1747, 0.0088], ["Ti", 0.1006, 0.2426, 0.4725], ["O", 0.985, 0.8743, 0.1056], ["O", 0.3531, 0.0681, 0.6585], ["O", 0.9152, 0.6471, 0.0782], ["O", 0.9227, 0.9251, 0.8128], ["O", 0.7942, 0.5203, 0.7501], ["O", 0.2561, 0.1629, 0.8488], ["Ti", 0.8804, 0.7288, 0.323], ["O", 0.4716, 0.4182, 0.1185], ["Ti", 0.0696, 0.4808, 0.5827], ["Ge", 0.2114, 0.6242, 0.0512], ["O", 0.1879, 0.3992, 0.6449], ["O", 0.9197, 0.4316, 0.1493], ["O", 0.125, 0.7415, 0.0675], ["O", 0.8171, 0.2534, 0.8992], ["O", 0.2567, 0.904, 0.1434], ["Ti", 0.7753, 0.4561, 0.3588], ["Ge", 0.0693, 0.6963, 0.7654], ["O", 0.417, 0.2955, 0.6512], ["Ti", 0.2498, 0.0406, 0.1762], ["Ge", 0.9009, 0.3036, 0.2008], ["Ge", 0.541, 0.9442, 0.1903], ["O", 0.2731, 0.3116, 0.2018], ["O", 0.8579, 0.3338, 0.3284], ["O", 0.9629, 0.9856, 0.5961], ["Ti", 0.1969, 0.224, 0.965], ["O", 0.3704, 0.4942, 0.5388], ["O", 0.8776, 0.0189, 0.2435], ["O", 0.1126, 0.9989, 0.2475], ["Ti", 0.7816, 0.5332, 0.6017], ["Ge", 0.9247, 0.4875, 0.8022], ["O", 0.549, 0.8865, 0.7541], ["O", 0.469, 0.1512, 0.4777], ["Ge", 0.3114, 0.6128, 0.8098], ["O", 0.3909, 0.2168, 0.0256], ["O", 0.4279, 0.6971, 0.8249], ["O", 0.9988, 0.7697, 0.6677], ["Ge", 0.9461, 0.2505, 0.8333], ["Ge", 0.4509, 0.1623, 0.6146], ["O", 0.701, 0.6558, 0.5801], ["Ge", 0.3547, 0.3401, 0.0901], ["Ge", 0.3327, 0.413, 0.6484], ["Ge", 0.9998, 0.0893, 0.2731], ["O", 0.5494, 0.0174, 0.3094], ["O", 0.3653, 0.7048, 0.4164], ["O", 0.5754, 0.8318, 0.4866], ["O", 0.6702, 0.9511, 0.1278], ["Ge", 0.4179, 0.822, 0.7601], ["O", 0.4698, 0.0643, 0.8755], ["O", 0.0117, 0.2089, 0.1959], ["Ti", 0.2869, 0.5774, 0.4511], ["O", 0.9581, 0.3605, 0.7468], ["O", 0.4781, 0.8198, 0.2166], ["O", 0.8463, 0.0418, 0.01], ["O", 0.3848, 0.7976, 0.6275], ["Ge", 0.8197, 0.948, 0.9062], ["O", 0.4678, 0.5876, 0.2754], ["O", 0.0397, 0.5568, 0.7431], ["O", 0.9398, 0.1386, 0.7516], ["O", 0.7049, 0.0193, 0.8514], ["Ti", 0.2774, 0.0373, 0.7783], ["O", 0.1129, 0.1769, 0.5994], ["O", 0.0194, 0.7747, 0.2952], ["Ti", 0.1269, 0.8302, 0.1998], ["O", 0.8241, 0.832, 0.9882], ["O", 0.2418, 0.2705, 0.4219], ["O", 0.943, 0.4714, 0.9364], ["O", 0.5749, 0.1164, 0.6818], ["O", 0.0361, 0.3741, 0.4877], ["O", 0.154, 0.5834, 0.5217]]}, "run_times": ["r²SCAN and HSE06 on the channel's crystal in our DFT code (4 atoms): 11 s on 16 vCPUs (Intel Xeon).", "melt, quench and vibrations of the glass with PET-MAD, 6 runs (111 atoms): 1,982 to 6,441 s each on 4 vCPUs (AMD EPYC).", "r²SCAN relaxation of the glass in our DFT code, 6 runs (111 atoms): 263 to 466 s each on 16 vCPUs (Intel Xeon).", "levels of the glass in our DFT code, once with HSE06 and twice with dielectric-dependent PBE0, 6 runs (111 atoms): 652 to 843 s each on 16 vCPUs (Intel Xeon).", "melt and quench of the insulator on the channel with PET-MAD, 10 runs (297 atoms): 1,392 to 2,674 s each on 16 vCPUs (AMD EPYC).", "r²SCAN relaxation of the stack in our DFT code, 10 runs (387 atoms): 371 to 1,513 s each on 16 vCPUs (AMD EPYC, Intel Xeon)."]}